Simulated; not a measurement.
{"formula": "USiO4", "space_group": "I4_1/amd", "property": "refractive index and optical absorption", "method": {"name": "r²SCAN+U by independent particles, moved to HSE06's gap, without excitons, local fields, phonons or spin–orbit coupling", "program": "dft", "known_error": "We have no test on magnets, and in our tests on 54 other crystals with direct gaps over 1.2 eV, it missed the refractive index measured below the gap by 3% on average."}, "notes": ["Spin–orbit coupling, which is left out, splits a partly filled f shell, and may change the gap and this spectrum markedly.", "The onsets share the error of HSE06's gap. We have no test on such magnets, and in our tests on four magnetic dioxides of actinides HSE06 missed the measured gap by 0.3 eV on average.", "Coordinates of k are in the reciprocal axes of the conventional cell.", "The remaining notes are on the crystal's structure and ground state.", "The ground state's moments on uranium are the spins alone, without the orbital moments that spin–orbit coupling brings. The real moments on uranium, and their order, may be quite different, or they may vanish.", "In our tests on UO₂, CeO₂ and CeF₃, the gap in r²SCAN+U was about 1 to 3 eV too narrow (against the measured gaps in Chen and Kaltsoyannis, J. Phys. Chem. C 126, 11426, 2022; Lukens et al., Chemical Science, 2023; and Itoh et al., Journal of Luminescence, 2009).", "With spin–orbit coupling a gap in r²SCAN+U is usually too narrow, so it needn't be nearer the real one than the gap without.", "r²SCAN+U can choose the wrong magnetic order, or give one to a crystal that really has none."], "caution": "Some of these results are doubtful; see the notes after them.", "values": {"refractive_index_at_long_wavelengths": 1.89, "electronic_permittivity": 3.57, "refractive_index_at_589_nm": 1.92, "refractive_index_at_589_nm_by_polarisation": {"across c": 1.91, "along c": 1.95}, "birefringence_at_long_wavelengths": 0.038, "birefringence_at_589_nm": 0.037, "abbe_number": 36, "onset_of_direct_absorption_at_1_per_μm_eV": 3.3, "onset_above_band_gap_eV": 0.15, "onset_of_direct_absorption_at_10_per_μm_eV": 5.55, "direct_absorption_at_589_nm_per_μm": 0, "efficiency_of_an_ideal_solar_cell_0.5_μm_thick_by_direct_absorption_percent": 1.8}, "measured": ["Measured: refractive index 1.83 (coffinite, at 589 nm, average index, synthetic)."], "structure": {"origin_choice": 2, "cell": {"a": 6.989, "c": 6.286}, "sites": [["U", "4a", 0, 0.75, 0.125], ["Si", "4b", 0, 0.25, 0.375], ["O", "16h", 0, 0.0698, 0.209]], "relaxed_in": "r²SCAN+U (U = 1 eV on uranium)", "starting_structure": "a measured one from the Crystallography Open Database"}, "ground_state": {"method": "r²SCAN+U", "program": "dft", "energy_above_hull_meV_per_atom": 0, "magnetic_order": "antiferromagnetic"}, "notes_on_the_results": {"notes": ["Every transition is moved up by 1.49 eV, which makes the least direct gap 3.20 eV, as in HSE06. The band gap in HSE06 is 3.15 eV, and without phonons nothing is absorbed between the two.", "The transition across r²SCAN+U's least direct gap, at the zone-boundary point k = (0.5, 0.5, 0), is forbidden or nearly so: its Kane energy 2|p|²/m is under 0.01 eV. No transition at that point up to 3.0 eV higher has a mean Kane energy of 1 eV.", "Some polarisation reaches 1 per μm at 3.28 eV, and at 3.59 eV all of them do, a spread of 0.31 eV. By axis, it is first reached at 3.30 eV across c and 3.58 eV along c. In between, the strongest absorption falls back to 0.80 per μm, at 3.58 eV.", "Up to 10 eV, the mean ε₂, smoothed, has 5 peaks, of which the lowest in energy and the most prominent are 0.24 at 3.7 eV, 0.56 at 4.4 eV, 2.3 at 6.8 eV and 2.8 at 7.7 eV.", "Sunlight (AM1.5G) offers 1.2 mA/cm² above the band gap of 3.15 eV, of which a film 500 nm thick on a mirror, with no reflection at its front, absorbs 0.7. With only the radiative loss of a perfect absorber with that gap, a film's efficiency would be 1.8%.", "In a magnet one shift for all transitions is crude, and those within an ion's own shell, which colour many such crystals, are missing. Its magnetic order, with its orbitals, has less symmetry than the given structure, and so adds to any difference between polarisations. Domains, or warmth, would average that part out. With uranium, spin–orbit coupling could lower the edge by as much as 1.2 eV. If p, d or f levels of uranium form a band edge, spin–orbit coupling mixes them, which can brighten a weak or forbidden transition, though not one that parity forbids, and can shrink the spread between polarisations. r²SCAN+U misplaces the f levels of uranium, so the transitions from or to them are unreliable.", "The order of its spins splits polarisations that the given structure makes alike, so the spread of the onsets is unsure, and the birefringence may owe something to that order."]}, "run_times": {"this_property": ["HSE06 single point with band energies, 2 runs (12 atoms, 45 k-points, spin-polarised): 3.7 min (bands at 7 k-points) and 7.1 min (bands at 5 k-points) on 16 vCPUs (AMD EPYC).", "PBEsol+U single point, 3 runs (12 atoms, 3×3×3 k-mesh, spin-polarised): 7 to 27 s each on 4 vCPUs (AMD EPYC), summing to 44 s.", "PBEsol+U search for the lowest filling of the orbitals (12 atoms, 3×3×3 k-mesh, spin-polarised, light settings): 34 s on 4 vCPUs (AMD EPYC).", "r²SCAN+U single point with independent-particle optics, 2 runs (12 atoms, 256 k-points, spin-polarised): 70 s (1 k-point for the optics, 42 empty bands) and 4.7 min (59 empty bands) on 16 vCPUs (AMD EPYC).", "Together these used 4.5 vCPU-hours."]}}